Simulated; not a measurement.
{"formula": "YCu2ScO2Se2", "space_group": "P4mm", "property": "band gap", "method": {"name": "HSE06, without phonons or spin–orbit coupling, but for the values that name the coupling", "program": "dft", "known_error": "In our tests on 80 compounds of Cu or Ag, HSE06 missed the measured gap by 0.35 eV on average, and was usually too narrow."}, "structure": {"cell": {"a": 3.777, "c": 8.738}, "sites": [["Y", "1a", 0, 0, 0], ["Cu", "2c", 0.5, 0, 0.3764], ["Sc", "1b", 0.5, 0.5, 0.7583], ["O", "2c", 0.5, 0, 0.8634], ["Se", "1a", 0, 0, 0.5595], ["Se", "1b", 0.5, 0.5, 0.1841]], "relaxed_in": "r²SCAN", "starting_structure": "a calculated one from the Open Quantum Materials Database"}, "values": {"band_gap_eV": 2.19, "gap_type": "indirect", "valence_top_at": "Γ", "conduction_bottom_at": "M", "least_direct_gap_eV": 2.3, "least_direct_gap_at": "Γ", "band_gap_with_spin_orbit_eV": 2.13}, "ground_state": {"method": "r²SCAN", "program": "dft", "energy_above_hull_meV_per_atom": 52, "band_gap_eV": 1.39, "magnetic_order": "none"}, "notes_on_the_results": {"notes": ["The gap with spin–orbit coupling is HSE06's, less the 0.06 eV that the coupling takes from the gap in r²SCAN on this structure."]}, "run_times": {"this_property": ["HSE06 single point with band energies (8 atoms, 147 k-points, bands at 4 k-points): 24 s on 16 vCPUs (AMD EPYC).", "r²SCAN+SOC single point with band energies (8 atoms, 72 k-points, with a search for the band edges over many further k-points): 26 s on 16 vCPUs (AMD EPYC).", "Together these used 13 vCPU-minutes.", "Of these, the runs added for a study of the band edges with spin–orbit coupling (methods run: r²SCAN+SOC) used 6.9 vCPU-minutes.", "A calculation may also rest on runs that weren't added for it."]}}